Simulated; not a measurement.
{"formula": "BaFe2Se4", "space_group": "I4/m", "property": "altermagnetism and spin splitting", "method": {"name": "r²SCAN", "program": "dft", "known_error": "Its classing of a given order agreed with a second analysis for all 137 antiferromagnets in our tests, so it is as sure as the calculated order and structure."}, "notes": ["The remaining notes are on the crystal's structure and ground state.", "A real form can lie above another if it is made at high pressure or temperature. DFT can also misrank two forms, as r²SCAN puts rutile above anatase, and hcp Co above bcc.", "r²SCAN can choose the wrong magnetic order, or give one to a crystal that really has none."], "caution": "The crystal's structure or ground state is in some doubt; see the notes after the results.", "structure": {"cell": {"a": 8.091, "c": 5.58}, "sites": [["Ba", "2a", 0, 0, 0], ["Fe", "4d", 0, 0.5, 0.25], ["Se", "8h", 0.1987, 0.3761, 0]], "relaxed_in": "r²SCAN", "starting_structure": "a calculated one from the Materials Project"}, "values": {"is_altermagnet": false, "largest_spin_moment_within_a_sphere_μB": 3.27}, "measured": ["Measured: ordered moment 2.09 μB (for Fe, at 2 K, by neutron diffraction, on a powder).", "Measured: ordered moment 2.09 μB (for Fe, 2 K, neutron powder diffraction)."], "ground_state": {"method": "r²SCAN", "program": "dft", "energy_above_hull_meV_per_atom": 14, "magnetic_order": "antiferromagnetic"}, "notes_on_the_results": {"notes": ["In the calculated order, spins are opposed in all of the Fe–Fe pairs at 2.79 Å. The real crystal's pattern can be another.", "It isn't an altermagnet, since an inversion takes one spin's atoms to the other's, which makes the two spins' bands the same at every k-point. None of the orders that were searched is one.", "The remaining notes are on the crystal's structure and ground state.", "The crystal lies 14 meV per atom above another structure of this formula, one from our own calculations in space group Cccm.", "Without a U, the gap in r²SCAN of a compound with moments on an open d shell can be several times too narrow."]}}